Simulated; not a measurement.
{"material": "amorphous SiO₂/largely crystalline HfO₂ with an oxide layer of 50% Al and 50% Dy, at 3.6×10¹⁴ cations/cm²", "family": "thinner and thicker dipole layers between amorphous silica and largely crystalline hafnia", "design": {"dopant": "Al", "codopant": "Dy", "share": 50, "cations": 4}, "added_cations_1e14_per_cm2": {"Al": 1.81, "Dy": 1.81}, "method": "Learned potentials made this structure. NEP89 quenched the two films, and PET-MAD relaxed them, and then, with every mass set to 25 u, melted the middle of the stack at 5000 K, held it at 3200 K for 4.5 ps, cooled it to 1400 K in 9 ps and then to 100 K, and relaxed it. r²SCAN in our DFT code at 500 eV (PAW, Γ point, dipole correction) then relaxed it for up to 12 steps, towards 0.12 eV/Å. Atoms tagged 0 stayed where the potentials put them, and those tagged 2 moved as one body. The undoped stacks' and crystalline oxides' values were calculated beforehand in our DFT code, with the same PAW files. A threshold shift is the vacuum step of a blank, which is the same stack with a layer of HfO₂, less this stack's. The learned potential is poor for open 4f shells, so it melted Y in place of Dy, and only the DFT relaxation tells the two apart. There Dy is trivalent, with its 4f electrons held in the core, so their levels are left out of the gap. The blank's layer has as many cations as this one. What HSE06 adds to the blank is taken from a blank with eight. No cell was tested for whether bonds still join the silica to the hafnia.", "check_against_measurements": "At this dose the method failed its check. With La, Al and Y, mean shifts from the blank were 0.165 V off, where predicting no shift gives 0.166, though the three came out in the measured order. From the stack with no layer, which wasn't the check's zero, they were 0.05 V off. The measured values were interpolated or scaled from other doses, and the other elements and quantities are unchecked at this one. Measured with Al alone, in other stacks: +40 mV for each 10¹⁴/cm² (Suarez-Segovia et al., IEEE Electron Device Letters), and +0.12 V for 0.56 nm of its oxide (Zheng et al., IEEE Transactions on Electron Devices, 2022). Measured with Dy alone, in other stacks: about −0.25 V from a 1 nm cap, of which an unknown share reached the interface (Van Elshocht et al., Journal of Vacuum Science and Technology B 27, 209, 2009).", "limits": "There is no silicon channel, gate metal or fixed charge, and the layer was put at the interface by hand. The potentials have no explicit long-range electrostatics. PET-MAD's energies favour large dipoles more than r²SCAN's do, so it probably exaggerates differences between layers. The slab's free faces can set its gap. The melt's height is fixed by an assumed volume for each oxide, which the added thickness mostly repeats.", "note": "This is one small glass. Its step scatters from glass to glass by 0.6 to 1.2 V, depending on the layer, so only the mean of many is a prediction. A state's shares are as our DFT code divides it among the atoms, and another division would give other shares.", "caution": "Some of these results are doubtful; see the notes after them.", "zero_of_the_shifts": "The blank only adds HfO₂ to HfO₂, which should shift nothing, yet its vacuum step lies 0.21 ± 0.05 V from that of the stack with no layer, for an unknown cause. So the zero of these shifts is unsure by about that much, and those from the blank were mostly more negative than the measured ones. This layer's mean shift is negative from the blank and positive from the stack with no layer, so the calculation doesn't show which way it moves a threshold.", "threshold_shift_of_all_cells_V": {"mean": -0.112, "standard_error": 0.088, "cells": 124, "mean_from_the_stack_with_no_layer": 0.103}, "r2SCAN": {"vacuum_step_hafnia_less_silica_eV": 0.26, "slab_gap_eV": 2.676, "highest_filled_state_shares": {"Si": 0.0, "O": 0.94, "Hf": 0.02, "Al": 0.01, "Dy": 0.02}, "lowest_empty_state_shares": {"Si": 0.45, "O": 0.53, "Hf": 0.0, "Al": 0.02, "Dy": 0.0}, "threshold_shift_V": -1.52, "largest_force_left_eV_per_angstrom": 0.082, "dopants": {"Al": {"effective_coordination_number": 4.05, "oxygen_bond_angstrom": 1.818, "share_of_its_oxygens_on_Si": 0.44, "share_of_its_oxygens_on_Hf": 0.56}, "Dy": {"effective_coordination_number": 4.72, "oxygen_bond_angstrom": 2.216, "share_of_its_oxygens_on_Si": 0.36, "share_of_its_oxygens_on_Hf": 0.73}}, "Si_O_Si_bridges": 41, "oxygens_on_one_Si": 13, "O_O_bonds": 0}, "structure_from_the_learned_potentials": {"cell_angstrom": [10.5, 10.5, 28.0], "elements": "Si O Si O O O O O O Si O O O O Si Si O Si O Si O O O O Si O Si Si O O Si O O Si Si Si O O O Si O Si O O O Si Si Si Si O O O O O O O O O O O Si Si O O Si O O Si O O O O O O O Hf Hf O O Hf O O O Hf O O Hf O Hf O O Hf O Hf O O Hf Hf O O Hf O O Hf O O O O Hf Hf Hf O O O O O Hf O Hf O O O O O O O O Hf Hf O O O Hf Hf Hf O O O O O O Hf Hf O Al O O O Dy Al O O O Dy", "tags": "0001010000110101000111100111100111110110010100100001100100011101111000111121211111212121212121111122121121212222111221222221121112212212122212221111111111", "positions_angstrom": [[9.522, 5.212, 6.558], [1.116, 10.161, 7.769], [8.882, 2.516, 6.551], [3.841, 8.838, 12.802], [2.77, 6.05, 5.726], [0.839, 0.973, 15.546], [8.828, 3.955, 5.774], [6.67, 3.954, 9.124], [2.35, 8.626, 5.844], [1.227, 9.735, 6.179], [1.694, 5.056, 15.128], [8.322, 9.035, 12.522], [7.623, 1.512, 6.284], [4.166, 8.098, 10.272], [9.323, 7.994, 6.498], [3.184, 4.667, 9.311], [2.025, 3.406, 5.463], [4.542, 7.228, 9.009], [2.175, 1.933, 7.514], [3.683, 8.671, 14.445], [8.793, 1.411, 16.767], [0.166, 1.336, 9.342], [3.056, 1.072, 12.017], [5.944, 7.46, 8.19], [6.15, 8.318, 6.81], [5.145, 10.281, 11.02], [9.407, 9.384, 13.717], [9.499, 8.103, 9.553], [3.01, 0.731, 9.547], [8.635, 5.38, 7.926], [1.447, 2.0, 6.057], [8.446, 6.384, 12.159], [7.933, 1.621, 10.221], [7.718, 7.802, 11.71], [9.647, 5.725, 11.23], [4.06, 0.984, 10.8], [1.71, 0.561, 5.336], [5.1, 2.298, 10.629], [6.121, 7.843, 11.93], [3.375, 7.465, 6.294], [9.518, 6.581, 5.716], [8.623, 10.254, 16.575], [7.717, 8.217, 6.39], [4.372, 5.671, 9.581], [3.365, 7.484, 7.919], [2.111, 4.739, 6.439], [3.188, 5.485, 14.452], [8.258, 4.146, 8.901], [6.875, 0.624, 7.45], [3.033, 4.495, 7.735], [9.944, 7.774, 8.004], [7.33, 9.45, 17.337], [0.27, 5.184, 12.249], [5.924, 9.937, 6.902], [8.842, 2.826, 8.149], [9.727, 9.655, 10.007], [4.935, 7.755, 5.839], [0.576, 4.932, 6.938], [10.242, 9.147, 5.809], [10.33, 6.957, 10.378], [9.137, 0.599, 9.472], [6.476, 2.344, 9.728], [5.98, 1.523, 8.443], [7.966, 7.85, 10.082], [4.852, 8.776, 11.575], [9.042, 4.528, 10.286], [10.074, 8.024, 14.208], [1.67, 0.915, 8.666], [10.326, 1.927, 6.179], [8.086, 10.448, 8.295], [2.28, 4.038, 10.404], [4.446, 4.76, 15.221], [4.842, 3.437, 18.205], [4.983, 1.047, 19.044], [1.459, 4.651, 22.66], [1.771, 0.641, 13.465], [8.464, 6.096, 21.13], [2.342, 9.593, 14.7], [9.972, 9.447, 17.197], [5.253, 5.213, 17.139], [8.556, 10.025, 14.966], [1.331, 0.988, 18.619], [6.707, 2.26, 20.654], [10.034, 2.27, 18.529], [1.452, 2.207, 22.597], [6.058, 1.202, 16.673], [3.208, 3.503, 22.236], [1.445, 3.55, 18.96], [6.709, 3.51, 22.24], [1.039, 2.744, 13.157], [4.962, 9.901, 22.656], [3.12, 2.267, 18.542], [10.206, 7.503, 20.639], [1.477, 4.935, 17.496], [8.399, 1.096, 19.121], [1.427, 6.33, 19.036], [10.339, 7.64, 18.415], [1.667, 10.119, 16.935], [6.712, 10.23, 20.843], [8.465, 9.908, 22.654], [6.698, 2.222, 18.35], [3.212, 4.974, 20.844], [3.27, 5.955, 17.292], [5.049, 10.006, 17.048], [10.209, 10.229, 20.833], [0.018, 3.437, 16.821], [3.207, 2.253, 20.648], [0.059, 6.37, 16.884], [4.962, 0.844, 21.134], [10.212, 8.756, 22.222], [1.46, 0.841, 21.121], [10.201, 2.257, 20.642], [4.993, 9.322, 15.139], [3.003, 1.987, 14.501], [8.532, 6.855, 18.948], [8.46, 2.215, 22.606], [4.962, 6.092, 21.133], [3.406, 0.821, 17.006], [3.214, 8.755, 22.226], [6.722, 7.508, 20.648], [3.216, 7.501, 20.644], [3.214, 10.226, 20.836], [4.956, 4.653, 22.664], [1.519, 8.796, 18.581], [9.0, 4.273, 14.946], [1.462, 7.46, 22.592], [2.668, 3.282, 16.743], [6.756, 7.68, 18.48], [1.261, 2.868, 15.22], [8.472, 7.464, 22.605], [6.711, 4.98, 20.85], [6.666, 3.674, 16.557], [8.46, 0.848, 21.128], [1.461, 6.087, 21.126], [3.258, 7.596, 18.517], [4.955, 2.21, 22.61], [8.438, 3.537, 18.283], [4.967, 7.46, 22.603], [8.461, 4.658, 22.661], [10.211, 4.974, 20.84], [5.125, 6.266, 18.992], [6.717, 8.758, 22.232], [10.208, 3.504, 22.232], [1.463, 9.901, 22.647], [1.688, 4.095, 12.192], [3.236, 8.783, 16.883], [3.385, 7.08, 14.597], [5.014, 8.774, 18.649], [10.137, 5.983, 14.6], [8.498, 3.543, 16.419], [6.529, 6.651, 16.837], [3.027, 4.923, 12.951], [10.492, 10.394, 13.053], [4.617, 2.535, 15.692]]}, "structure_after_r2SCAN": {"cell_angstrom": [10.5, 10.5, 28.0], "elements": "Si O Si O O O O O O Si O O O O Si Si O Si O Si O O O O Si O Si Si O O Si O O Si Si Si O O O Si O Si O O O Si Si Si Si O O O O O O O O O O O Si Si O O Si O O Si O O O O O O O Hf Hf O O Hf O O O Hf O O Hf O Hf O O Hf O Hf O O Hf Hf O O Hf O O Hf O O O O Hf Hf Hf O O O O O Hf O Hf O O O O O O O O Hf Hf O O O Hf Hf Hf O O O O O O Hf Hf O Al O O O Dy Al O O O Dy", "tags": "0001010000110101000111100111100111110110010100100001100100011101111000111121211111212121212121111122121121212222111221222221121112212212122212221111111111", "positions_angstrom": [[9.522, 5.212, 6.558], [1.116, 10.161, 7.769], [8.882, 2.516, 6.551], [3.856, 8.944, 12.766], [2.77, 6.05, 5.726], [0.949, 1.088, 15.457], [8.828, 3.955, 5.774], [6.67, 3.954, 9.124], [2.35, 8.626, 5.844], [1.227, 9.735, 6.179], [1.836, 5.168, 15.047], [8.343, 9.107, 12.46], [7.623, 1.512, 6.284], [4.166, 8.1, 10.267], [9.323, 7.994, 6.498], [3.2, 4.669, 9.306], [2.025, 3.406, 5.463], [4.542, 7.228, 9.009], [2.175, 1.933, 7.514], [3.776, 8.792, 14.43], [8.91, 1.579, 16.622], [0.163, 1.342, 9.327], [3.066, 1.114, 11.948], [5.944, 7.46, 8.19], [6.15, 8.318, 6.81], [5.172, 10.298, 10.946], [9.462, 9.464, 13.629], [9.503, 8.111, 9.553], [3.034, 0.725, 9.501], [8.635, 5.38, 7.926], [1.447, 2.0, 6.057], [8.432, 6.42, 12.124], [7.935, 1.618, 10.214], [7.728, 7.85, 11.695], [9.641, 5.741, 11.232], [4.079, 0.994, 10.758], [1.71, 0.561, 5.336], [5.107, 2.316, 10.611], [6.133, 7.889, 11.916], [3.375, 7.465, 6.294], [9.518, 6.581, 5.716], [8.757, 10.408, 16.487], [7.717, 8.217, 6.39], [4.391, 5.67, 9.558], [3.365, 7.484, 7.919], [2.111, 4.739, 6.439], [3.319, 5.602, 14.363], [8.258, 4.146, 8.901], [6.875, 0.624, 7.45], [3.033, 4.495, 7.735], [9.944, 7.774, 8.004], [7.467, 9.605, 17.246], [0.291, 5.231, 12.232], [5.924, 9.937, 6.902], [8.842, 2.826, 8.149], [9.747, 9.663, 9.99], [4.935, 7.755, 5.839], [0.576, 4.932, 6.938], [10.242, 9.147, 5.809], [10.326, 6.956, 10.357], [9.135, 0.598, 9.477], [6.483, 2.347, 9.727], [5.98, 1.523, 8.443], [7.964, 7.887, 10.058], [4.864, 8.813, 11.551], [9.036, 4.536, 10.286], [10.12, 8.092, 14.085], [1.67, 0.915, 8.666], [10.326, 1.927, 6.179], [8.086, 10.448, 8.295], [2.276, 4.061, 10.388], [4.586, 4.865, 15.103], [5.005, 3.568, 18.112], [5.165, 1.161, 18.926], [1.64, 4.771, 22.55], [1.815, 0.712, 13.432], [8.646, 6.216, 21.02], [2.408, 9.682, 14.674], [10.109, 9.617, 17.119], [5.432, 5.333, 17.021], [8.664, 10.141, 14.884], [1.502, 1.127, 18.512], [6.889, 2.38, 20.544], [10.213, 2.406, 18.453], [1.634, 2.328, 22.488], [6.207, 1.345, 16.562], [3.389, 3.623, 22.126], [1.639, 3.692, 18.87], [6.89, 3.63, 22.131], [1.127, 2.827, 13.114], [5.144, 10.022, 22.547], [3.305, 2.4, 18.44], [10.387, 7.623, 20.529], [1.654, 5.071, 17.41], [8.591, 1.206, 18.996], [1.592, 6.472, 18.928], [10.503, 7.782, 18.327], [1.831, 10.249, 16.857], [6.894, 10.35, 20.734], [8.646, 10.028, 22.545], [6.858, 2.357, 18.251], [3.394, 5.094, 20.735], [3.442, 6.075, 17.192], [5.218, 10.148, 16.964], [10.39, 10.349, 20.723], [0.19, 3.565, 16.74], [3.388, 2.373, 20.539], [0.226, 6.509, 16.791], [5.144, 0.965, 21.025], [10.393, 8.877, 22.113], [1.641, 0.962, 21.012], [10.382, 2.377, 20.533], [5.109, 9.486, 15.025], [3.125, 2.063, 14.402], [8.699, 7.004, 18.827], [8.642, 2.335, 22.496], [5.144, 6.212, 21.023], [3.566, 0.952, 16.908], [3.395, 8.875, 22.117], [6.904, 7.628, 20.538], [3.397, 7.622, 20.534], [3.395, 10.346, 20.726], [5.138, 4.774, 22.555], [1.693, 8.931, 18.473], [9.126, 4.349, 14.854], [1.643, 7.58, 22.482], [2.839, 3.406, 16.639], [6.913, 7.807, 18.377], [1.416, 2.977, 15.163], [8.653, 7.584, 22.495], [6.892, 5.101, 20.741], [6.834, 3.806, 16.479], [8.641, 0.969, 21.018], [1.642, 6.208, 21.016], [3.434, 7.721, 18.408], [5.136, 2.33, 22.5], [8.611, 3.652, 18.19], [5.148, 7.581, 22.493], [8.643, 4.778, 22.552], [10.392, 5.095, 20.731], [5.316, 6.383, 18.873], [6.898, 8.878, 22.123], [10.389, 3.624, 22.122], [1.644, 10.022, 22.537], [1.739, 4.191, 12.177], [3.412, 8.901, 16.771], [3.524, 7.188, 14.545], [5.175, 8.901, 18.554], [10.261, 6.078, 14.612], [8.661, 3.579, 16.316], [6.67, 6.804, 16.715], [3.096, 5.068, 12.854], [10.546, 10.466, 12.952], [4.762, 2.641, 15.558]]}, "notes_on_the_results": {"known_limit": "Where our DFT code holds a lanthanide's 4f shell in the core, it uses pslibrary's PAW files with an added f projector. That projector was set by agreement with VASP, so a repeat in VASP isn't wholly independent. "}, "run_times": ["melt and quench of 2 cells with the learned potential PET-MAD, 64 runs (154 atoms): 1,965 to 4,939 s each on 4 vCPUs (AMD EPYC, Intel Xeon).", "r²SCAN relaxation in our DFT code, 126 runs (154 atoms): 100 to 594 s each on 16 vCPUs (AMD EPYC, Intel Xeon).", "HSE06 single point in our DFT code, 4 runs (154 atoms): 413 to 609 s each on 16 vCPUs (AMD EPYC)."]}